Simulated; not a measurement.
{"material": "amorphous In₅₇Ga₂₄Sn₁₉ oxide", "family": "amorphous oxide semiconductors", "design": {"base": "In", "second": "Sn", "second_percent": 19, "third": "Ga", "third_percent": 24, "fourth": null, "fourth_percent": 0}, "nominal_atomic_percent": {"Ga": 9.25, "In": 21.97, "O": 61.46, "Sn": 7.32}, "method": "One cell of this glass, which learned potentials quenched from the melt and DFT then relaxed. One cell's values scatter about the glass's. Springs kept the hot anions from pairing. So fast a quench leaves more disorder than a real glass has, and the composition may really crystallise or unmix. VASP then calculated the cells in r²SCAN+rVV10 at one k-point, without spin. A cell counts as relaxed if no force is over 0.15 eV/Å. A learned potential proposes how the ions follow a strain or a field, and directions in which it slides are pinned. That can leave one cell's modulus a fifth too high. The moduli are Voigt's averages, an upper bound. Neighbours are counted within 1.32 times the cation's usual distance to its three nearest anions, and their means are over the cations. The mean bond length averages each kind of bond's median. The formation energy is from the elements' crystals and molecules, whose runs had their own cutoff and k-meshes, with no correction. The electrons' responses are plain r²SCAN's. ε∞ is from our DFT code, by perturbation theory on a 3×3×3 mesh, with the cells as VASP had relaxed them. The ions' part of κ is VASP's, with Born charges from a finite field at one k-point. The spectrum is VASP's, of independent electrons on a 3×3×3 mesh, with the empty bands raised by HSE06's shift. Tauc's line is fitted where α is 30,000 to 200,000 per cm, and no gap is given where it ends well below the cells' lowest transitions. The index is at 633 nm, from our DFT code's ε∞, with that spectrum's dispersion.", "check_against_measurements": {"summary": "Against measurements on dense films and bulk glasses of oxides and oxynitrides, this method's mean error, and its root-mean-square error in a change, were: density 1% low and 5% (45 cases); Young's modulus 18% low and 21% (29 cases); index 1% high and 3% (34 cases); dielectric constant κ 3% low and 37% (76 cases); Tauc gap 13% low and 23% (31 cases, and 1 with no value). Over amorphous materials of all sorts, they were 1% high and 2% for 50 bond lengths, and 1% high and 13% for 53 coordination numbers. No formation energy or thermal conductivity was compared. Those cases had ε∞ from VASP's finite field at one k-point, so the index and κ with our DFT code's ε∞ haven't been compared with measurements.", "properties": {"density": {"bar": "met", "least_change_taken_as_resolved": "12%"}, "Young's modulus": {"bar": "missed, with an error in a change of 21% (23% among films), against a bar of 11% and 64% for predicting no change", "least_change_taken_as_resolved": "26%"}, "refractive index": {"bar": "missed, with an error in a change of 4.1% among films, against a bar of 3.5% and 19% for predicting no change", "least_change_taken_as_resolved": "7%"}, "dielectric constant κ": {"bar": "missed, with an error in a change of 37% (45% among films), against a bar of 15% and 90% for predicting no change", "least_change_taken_as_resolved": "57%"}, "mean bond length": {"bar": "missed, with an error in a change of 2.7% among films, against a bar of 2% and 22% for predicting no change", "least_change_taken_as_resolved": "4%"}, "mean coordination number": {"bar": "missed, with an error in a change of 13% (15% among films), against a bar of 10% and 69% for predicting no change", "least_change_taken_as_resolved": "17%"}}}, "atoms_in_the_cell": {"Ga": 9, "In": 21, "O": 59, "Sn": 7}, "density_g_per_cm3": 6.657, "youngs_modulus_gpa": 120.664, "mean_coordination": 5.514, "mean_bond_length_angstrom": 2.095, "formation_energy_ev_per_atom": -1.835, "static_dielectric_constant": 17.549, "refractive_index": 2.15, "bulk_modulus_gpa": 114.692, "shear_modulus_gpa": 45.545, "electronic_dielectric_constant": 4.373, "hse06_gap_between_levels_at_gamma_ev": 2.273, "failures": [], "structure_from_the_learned_potential": {"cubic_cell_side_angstrom": 10.64, "positions_angstrom": {"Ga": [[3.651, 4.012, 5.985], [4.974, 6.225, 10.34], [2.818, 3.578, 9.091], [3.315, 0.893, 10.414], [9.464, 6.14, 2.193], [0.946, 2.99, 6.045], [7.804, 7.157, 10.356], [3.757, 9.897, 2.65], [9.41, 0.929, 5.516]], "In": [[7.472, 4.097, 0.615], [10.625, 5.973, 9.636], [4.304, 7.309, 5.036], [9.405, 3.564, 3.828], [0.802, 0.644, 8.414], [6.446, 9.919, 4.94], [5.059, 8.983, 7.828], [10.615, 9.151, 10.612], [0.956, 0.718, 3.104], [1.447, 7.049, 3.148], [1.337, 9.192, 6.006], [7.378, 6.44, 5.096], [2.952, 6.501, 7.883], [2.938, 8.203, 0.361], [5.995, 5.244, 7.809], [6.397, 2.757, 5.6], [8.652, 8.942, 7.624], [6.402, 9.964, 10.607], [8.71, 3.2, 8.089], [6.031, 1.605, 2.31], [6.132, 7.751, 2.306]], "O": [[6.941, 9.365, 8.711], [4.667, 2.65, 7.018], [5.37, 1.256, 4.35], [5.041, 10.521, 6.451], [7.25, 4.641, 6.311], [4.23, 2.62, 10.021], [6.46, 6.735, 9.106], [0.576, 2.099, 1.527], [7.105, 1.243, 0.347], [10.136, 7.809, 2.468], [4.913, 8.903, 1.042], [7.737, 8.595, 1.013], [4.801, 0.197, 9.322], [10.284, 1.971, 7.051], [5.708, 6.263, 3.687], [7.353, 0.021, 3.034], [4.326, 5.682, 6.516], [7.607, 8.175, 3.847], [2.17, 4.054, 7.335], [0.011, 9.557, 7.551], [2.58, 2.699, 5.184], [8.497, 5.415, 3.541], [2.297, 8.781, 2.297], [1.949, 1.935, 9.502], [8.202, 10.268, 6.039], [6.052, 7.895, 6.158], [6.712, 3.807, 9.241], [3.077, 3.472, 2.307], [4.119, 5.083, 9.062], [8.539, 2.814, 2.043], [4.89, 8.958, 3.756], [0.043, 4.488, 5.364], [6.519, 6.135, 0.863], [10.317, 10.134, 4.397], [4.098, 0.732, 1.552], [2.054, 10.045, 10.272], [3.872, 6.191, 1.21], [8.846, 7.221, 6.385], [0.118, 2.049, 4.478], [9.198, 3.13, 10.117], [5.88, 3.64, 1.927], [8.235, 2.252, 4.913], [10.047, 10.464, 1.699], [9.802, 0.277, 9.776], [0.821, 7.367, 5.137], [8.997, 5.749, 0.456], [1.549, 4.572, 10.169], [3.209, 8.256, 6.601], [9.29, 7.831, 9.431], [4.905, 3.905, 4.596], [9.711, 4.99, 8.018], [0.436, 5.171, 2.425], [2.681, 0.047, 4.045], [4.024, 7.711, 9.279], [3.057, 6.006, 3.917], [1.02, 7.371, 0.199], [0.975, 6.821, 7.927], [2.103, 0.4, 6.704], [7.222, 1.85, 7.523]], "Sn": [[4.452, 4.839, 2.827], [8.933, 9.376, 3.007], [10.465, 6.117, 6.456], [9.299, 1.531, 0.648], [3.663, 1.023, 5.581], [1.484, 3.849, 1.343], [5.692, 2.016, 8.792]]}}, "structure_relaxed_by_dft": {"cubic_cell_side_angstrom": 10.629, "positions_angstrom": {"Ga": [[3.655, 4.006, 5.975], [4.965, 6.212, 10.332], [2.821, 3.571, 9.073], [3.3, 0.889, 10.399], [9.44, 6.134, 2.183], [0.946, 2.989, 6.033], [7.796, 7.165, 10.33], [3.747, 9.892, 2.661], [9.408, 0.921, 5.521]], "In": [[7.473, 4.106, 0.612], [10.62, 5.972, 9.622], [4.295, 7.293, 5.039], [9.402, 3.553, 3.807], [0.79, 0.635, 8.412], [6.434, 9.907, 4.93], [5.06, 8.97, 7.832], [10.592, 9.133, 10.627], [0.959, 0.703, 3.102], [1.442, 7.032, 3.134], [1.355, 9.195, 5.984], [7.371, 6.421, 5.09], [2.95, 6.498, 7.879], [2.927, 8.193, 0.37], [5.993, 5.229, 7.794], [6.399, 2.736, 5.606], [8.637, 8.931, 7.609], [6.393, 9.959, 10.611], [8.709, 3.214, 8.07], [6.013, 1.626, 2.312], [6.124, 7.747, 2.307]], "O": [[6.94, 9.342, 8.723], [4.669, 2.646, 7.029], [5.353, 1.245, 4.341], [5.047, 10.503, 6.454], [7.264, 4.618, 6.306], [4.23, 2.615, 10.016], [6.454, 6.727, 9.084], [0.581, 2.087, 1.518], [7.052, 1.288, 0.279], [10.118, 7.803, 2.463], [4.897, 8.901, 1.053], [7.737, 8.597, 1.009], [4.787, 0.181, 9.315], [10.271, 1.971, 7.045], [5.701, 6.256, 3.688], [7.32, 0.014, 2.983], [4.327, 5.68, 6.509], [7.597, 8.166, 3.843], [2.162, 4.064, 7.318], [10.618, 9.576, 7.487], [2.585, 2.687, 5.173], [8.468, 5.395, 3.527], [2.27, 8.789, 2.301], [1.932, 1.939, 9.494], [8.176, 10.252, 6.025], [6.057, 7.876, 6.166], [6.718, 3.815, 9.237], [3.078, 3.465, 2.304], [4.117, 5.073, 9.053], [8.516, 2.789, 2.032], [4.88, 8.94, 3.763], [0.037, 4.489, 5.348], [6.51, 6.144, 0.868], [10.304, 10.114, 4.389], [4.069, 0.744, 1.562], [2.031, 10.023, 10.253], [3.856, 6.187, 1.224], [8.846, 7.217, 6.36], [0.126, 2.042, 4.464], [9.22, 3.143, 10.096], [5.872, 3.65, 1.909], [8.224, 2.237, 4.887], [10.025, 10.459, 1.696], [9.774, 0.264, 9.756], [0.838, 7.362, 5.125], [8.985, 5.741, 0.438], [1.56, 4.58, 10.153], [3.21, 8.249, 6.602], [9.298, 7.832, 9.414], [4.92, 3.893, 4.587], [9.709, 4.999, 8.003], [0.423, 5.149, 2.419], [2.664, 0.018, 4.089], [4.019, 7.7, 9.284], [3.042, 5.983, 3.921], [1.019, 7.349, 0.228], [0.979, 6.836, 7.921], [2.123, 0.407, 6.741], [7.227, 1.843, 7.526]], "Sn": [[4.448, 4.833, 2.827], [8.92, 9.371, 3.006], [10.467, 6.118, 6.443], [9.299, 1.537, 0.626], [3.666, 1.024, 5.602], [1.486, 3.838, 1.333], [5.726, 1.999, 8.834]]}}, "run_times": ["r²SCAN response to a field in our DFT code, 4 runs (96 to 101 atoms): 26 to 31 s each on one H100."]}